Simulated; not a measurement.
{"title": "A matched pair for the selective deposition of Co: CoCp(CO)₂, with no inhibitor, on oxidised TiN and on SiO₂", "precursor": "CoCp(CO)₂ [dicarbonyl(cyclopentadienyl)cobalt]", "co-reactant": "H₂ [hydrogen]", "series": ["Selective deposition: CoCp(CO)₂ [dicarbonyl(cyclopentadienyl)cobalt], with no inhibitor, on two surfaces. The first is each member in turn, and the second is amorphous SiO₂ with 4.1 OH per nm²", "Selective deposition: each precursor, with no inhibitor, on two surfaces. The first is TiN(111), with a full layer of O in the places of the next N, and H on one O in three, and the second is amorphous SiO₂ with 4.1 OH per nm²"], "method": "Plane-wave PAW DFT, on periodic slabs. Learned potentials quenched any glass and proposed the poses and paths, and r²SCAN+rVV10 refined the lowest, so it gives the structures, bond lengths and charges. The other functionals' energies are single points on those structures, with hybrids only where the slab has a gap. A lower pose or path may exist, and only a few sorts of first reaction were searched.", "known_errors": "Such calculations failed our test of whether they predict a measured selectivity. A kinetic rule, which we fixed beforehand, turned their energies into a call of growth on one surface, on the other, or with no selectivity. It was right for 22 of 50 published cases (44%), where always saying “no selectivity” is right for 25. Of the 25 selective cases it got 6 and had 3 backwards, and it called 9 of the other 25 selective. Where all the functionals agreed it was right for 19 of 38. On 24 further cases it got 11, as does that same guess. This tests the slabs, the energies and that rule together, and says nothing of any one energy's accuracy. The simpler comparisons of rates that are given here weren't tested themselves, and neither they nor the methods' agreement should be read as a forecast of whether or where a film grows. Each surface is one small, ideal patch, which is taken to stay as it is. A rate is that of the most reactive site that was found, however scarce, so a face with few such sites can seem as reactive as one with many. Steps, grain boundaries, dirt, later reactions, the precursor's decomposition in the gas and the growth of nuclei are left out, so a ratio of first steps' rates isn't a film's selectivity. This method's transition states missed our check against measurements: r²SCAN+rVV10 put 18 of 19, mostly of small molecules on silicon and metals, lower against the gas than experiments do, and was off by 0.38 eV on average (76% of their mean size, or 3.7 decades in a rate at 250 °C), and rev-vdW-DF2 by 0.30 eV (59%). A second check judged r²SCAN+rVV10's mean errors by pass marks that we fixed beforehand. Its measurements are mostly of small molecules, and its desorptions mostly of weakly bound ones, near 200 K. The 55 free-energy barriers to desorption from metals were 22% off, mostly too high, which passes, but is no better than guessing one value for all (rev-vdW-DF2 was 30% off, mostly too low, and misses). Without Au and Ag r²SCAN+rVV10's error is 32%, which would miss. The 31 on bare oxides and graphite were 18% off, which passes (rev-vdW-DF2 was 29% off, and misses). The 20 prefactors of desorption were 1.5 decades off, mostly too high, which only just passes, but is no better than guessing one value for all. The 16 free-energy barriers to a first reaction on metals were 26% off, mostly too low, which misses (rev-vdW-DF2 was 26% off, mostly too low, and misses). The 14 free-energy barriers to a layer's decomposition on metals were 51% off, mostly too high, which misses, and is no better than guessing one value for all (rev-vdW-DF2 was 50% off, and misses). The worst was four times too high, in a perfect layer that left its fragments no free site, and 3 more layers gave no value. The 10 chances that a precursor reacts at a collision were 4.2 decades off, too high in 8, which misses, and is no better than guessing one value for all (rev-vdW-DF2 was 4.0 decades off, too high in 8, and misses). About half of those references are our estimates from the dose that saturates a face, whereas the calculation is for its best site. The 12 chances that H₂ or CH₄ reacts at a collision with a metal were 1.6 decades off, too high in 12, which passes (rev-vdW-DF2 was 1.0 decades off, too high in 10, and passes). The 43 full layers' densities were 27% off, which misses. On metals the outcome was right for 42 of 43 molecules that react on heating, and 18 of 27 that leave whole, which misses. Another 5 of its slowest cases hadn't ended. No rate was checked for a precursor of Mo, Ru or Hf, on a native oxide, or for any precursor on a layer. Our oxidised TiN ends in a closed, ordered layer, in which each O is bonded to three Ti, with no terminal OH or open Ti. In r²SCAN+rVV10 at 250 °C, eight inhibitors reacted 3 to 26 decades more slowly on it than on our amorphous TiO₂, so a real, disordered oxide on TiN may be far more reactive. The SiO₂ slab isn't in its lowest form. The values here count from the slab as it was prepared, unless they say otherwise.", "definitions": "Energies are electronic ones, in eV, with no zero-point term. A binding energy, a top and a reaction energy count from the surface and the molecule apart, and are negative where they lie lower. A reaction's top is its highest saddle, or what stands in for one, and its products may lie higher still. Its barrier is that top above the whole molecule's bound state, as it's given. No barrier was searched between that state and the gas or a path's start, so the desorption barrier is taken as the binding's size. A reaction's values are those of the site where its path was followed, and its product may lie lower at another. A table of the fastest reaction's rates takes each method's own fastest at each temperature. A star marks what is bound to the surface, and ·H a molecule or ligand that has taken up a hydrogen.", "rates": {"about": "Rates are by transition-state theory, from each named method's energies on r²SCAN+rVV10's structures, with a value for each temperature. The spread is the range of the methods' logarithms. rev-vdW-DF2 and optB88-vdW are close kin, so their agreement shows little. Gases are ideal, with their translation, rigid rotation, symmetry number and spin. Calculated vibrations are r²SCAN+rVV10's harmonic ones, of the whole molecule and of the surface's light atoms that it engages. A small imaginary one counts as real, and any under 50 cm⁻¹ is raised to that. Estimated vibrations come from a rule of ours, which turns a gas's rigid motions into soft vibrations and is fitted to calculated ones, so their prefactors are only typical ones. On 919 calculated states, most of them outside that fit, it misses the free energy's thermal part by 12% on average (about 13-fold in a rate at 280 °C), and by far more with bulky ligands, so it's shifted to match a like calculated state where there is one. Where H₂ meets a precursor's fragment, the estimate for a top or an added product is instead the median of the like calculated ones, which misses those by 7% on average. Every site is taken to cover 0.2 nm², to match the calculated one, to ignore its neighbours and to trap each molecule that strikes it while it's empty. Desorption follows from that by detailed balance. “At once” marks a constant over kT/h, about 10¹³ s⁻¹, where this theory fails and no spread is given. A reaction's rate is how fast an unreacted site is converted for good, if that were its only reaction. A product can fall back until its by-product leaves, or until a further step uses it up, which is assumed to take a second. Only the time that a site spends unreacted is counted, so a rate can exceed that step's. The rate includes the wait for a molecule, so it can't exceed the collisions, and methods that all reach that limit may still differ on the barrier. Tunnelling, other conformers and a weakly bound molecule's free gliding are left out, so the spread isn't the whole error. These are single steps on an ideal face, and not rates of growth.", "celsius": [150, 250, 350], "pressures_Pa": {"co-reactant": 100}}, "surfaces": {"oxidised TiN": {"is": "TiN(111), with a full layer of O in the places of the next N, and H on one O in three", "note": "The full, ordered layer is an idealised ending.", "work_function_eV": {"r²SCAN+rVV10": 3.53}}, "SiO₂": {"is": "amorphous SiO₂ with 4.1 OH per nm²", "note": "This is one patch of 1.5 nm² of one glass, whose sites differ from each other and from other patches'. It has strained small rings, and hollows about 5 Å deep.", "slab's_band_edges_from_the_vacuum_eV": {"r²SCAN+rVV10": {"highest_filled": -8.15, "lowest_empty": -1.93}, "HSE06-D3(BJ)": {"highest_filled": -9.09, "lowest_empty": -1.75}}}}, "precursor_on_the_clean_surfaces": {"oxidised TiN": {"cell": "0.93 nm², 112 atoms before the gas, 3×3 k-points and 540 eV", "whole_molecule": {"held_by": "2 hydrogen bonds between its O and the face's H", "shortest_distances_Å": {"its O to the face's H": 2.25}, "bader_charge_of_the_bound_molecule_e": 0.06, "binding_energy_eV": {"r²SCAN+rVV10": -0.98, "rev-vdW-DF2": -0.84, "optB88-vdW": -1.03, "spread": "0.19 eV (19%)"}, "vibrations": "calculated", "desorption": {"log10_prefactor_per_second_at_250_C": 17.7, "log10_rate_constant_per_second": {"r²SCAN+rVV10": [7.4, 10.7], "rev-vdW-DF2": [9.1, 10.7], "optB88-vdW": [6.7]}}}, "fastest_reaction_by_r²SCAN+rVV10_at_250_C": {"equation": "O–H* + CoCp(CO)₂ → O–Co(CO)₂* + CpH", "doubts": ["Its top is the highest structure on the lowest way through all that DFT's search calculated, and may be no true saddle.", "Some of these results are doubtful; see the notes after them."], "sort": "exchange of its C₅H₅ with the face's O–H", "lengths_at_its_top_Å": {"O–H, parting": 2.27, "H–C, forming": 1.42, "Co–O, forming": 3.61}, "barrier_eV": {"r²SCAN+rVV10": 1.17, "rev-vdW-DF2": 1.19, "optB88-vdW": 1.14, "spread": "0.05 eV (4%)"}, "top_eV": {"r²SCAN+rVV10": 0.19, "rev-vdW-DF2": 0.35, "optB88-vdW": 0.11, "spread": "0.24 eV (126%)"}, "vibrations": "calculated", "log10_prefactor_per_second_at_250_C": 14.2, "notes_on_the_results": {"doubts": ["An approximate top stands in for its transition state, so its rate is rough."]}}, "log10_rate_of_the_fastest_reaction_per_site_per_second": {"r²SCAN+rVV10": [-1.8, -1.0, -0.6], "rev-vdW-DF2": [-7.0, -4.6, -3.1], "optB88-vdW": [-3.7, -2.0, -0.9], "spread": [5.2, 3.6, 2.5]}, "other_reactions": [{"equation": "CoCp(CO)₂ → Co(C₅H₅)(CO)* + CO", "doubts": ["Some of these results are doubtful; see the notes after them."], "r²SCAN+rVV10": {"top_eV": 1.03}, "notes_on_the_results": {"doubts": ["Another proposed path, which might be lower, came to nothing in DFT."]}}]}, "SiO₂": {"cell": "1.45 nm², 101 atoms before the gas, 1×1 k-points and 540 eV", "whole_molecule": {"held_by": "1 hydrogen bond between its O and the face's H", "shortest_distances_Å": {"its O to the face's H": 2.02}, "bader_charge_of_the_bound_molecule_e": 0.07, "binding_energy_eV": {"r²SCAN+rVV10": -0.98, "rev-vdW-DF2": -0.83, "optB88-vdW": -1.13, "HSE06-D3(BJ)": -0.95, "ωB97M-V": -1.0, "spread": "0.30 eV (31%)"}, "vibrations": "calculated", "desorption": {"log10_prefactor_per_second_at_250_C": 17.5, "log10_rate_constant_per_second": {"r²SCAN+rVV10": [7.2, 9.2, 10.5], "rev-vdW-DF2": [9.1, 10.7], "optB88-vdW": [5.5, 7.8, 9.3], "HSE06-D3(BJ)": [7.6, 9.5, 10.8], "ωB97M-V": [7.0, 9.1, 10.4]}}}, "fastest_reaction_by_r²SCAN+rVV10_at_250_C": {"equation": "O–H* + CoCp(CO)₂ → O–Co(CO)₂* + CpH", "doubts": ["Some of these results are doubtful; see the notes after them."], "sort": "exchange of its C₅H₅ with the face's O–H", "lengths_at_its_top_Å": {"O–H, parting": 3.62, "H–C, forming": 1.1, "Co–O, forming": 2.19}, "barrier_eV": {"rev-vdW-DF2": 1.98, "optB88-vdW": 1.92, "HSE06-D3(BJ)": 1.99, "ωB97M-V": 2.04}, "top_eV": {"rev-vdW-DF2": 1.16, "optB88-vdW": 0.8, "HSE06-D3(BJ)": 1.05, "ωB97M-V": 1.05}, "vibrations": "calculated", "log10_prefactor_per_second_at_250_C": 13.1, "notes_on_the_results": {"doubts": ["Another proposed path, which might be lower, came to nothing in DFT."]}}, "log10_rate_of_the_fastest_reaction_per_site_per_second": {"rev-vdW-DF2": [-14.2, -11.5, -9.7], "optB88-vdW": [-9.9, -8.1, -6.8], "HSE06-D3(BJ)": [-12.9, -10.5, -8.9], "ωB97M-V": [-11.6, -7.9]}, "other_reactions": [{"equation": "CoCp(CO)₂ → Co(C₅H₅)(CO)* + CO", "r²SCAN+rVV10": {"top_eV": 1.26}}]}}, "co_reactant_on_the_clean_surface": {"oxidised TiN": {"cell": "0.93 nm², 112 atoms before the gas, 3×3 k-points and 540 eV", "whole_molecule": {"held_by": "no bond or hydrogen bond, going by distances", "shortest_distances_Å": {"its H to the face's H": 2.23}, "bader_charge_of_the_bound_molecule_e": 0.0, "binding_energy_eV": {"r²SCAN+rVV10": -0.08, "rev-vdW-DF2": -0.08, "optB88-vdW": -0.1, "spread": "0.02 eV"}, "vibrations": "calculated", "desorption": {"log10_prefactor_per_second_at_250_C": 12.7, "log10_rate_constant_per_second": {"r²SCAN+rVV10": [12.8, 12.8, 12.8], "rev-vdW-DF2": [12.8, 12.8, 12.8], "optB88-vdW": [12.6, 12.6, 12.6], "spread": [0.2, 0.2, 0.2]}}}, "fastest_reaction_by_r²SCAN+rVV10_at_250_C": {"equation": "OH* + H₂ → H* + H₂O", "sort": "condensation of its H–H with the face's O–H group", "lengths_at_its_top_Å": {"H–H, parting": 1.14, "H–O, forming": 1.04, "Ti–H, forming": 1.76}, "barrier_eV": {"r²SCAN+rVV10": 2.64, "rev-vdW-DF2": 2.62, "optB88-vdW": 2.71, "spread": "0.09 eV (3%)"}, "top_eV": {"r²SCAN+rVV10": 2.56, "rev-vdW-DF2": 2.54, "optB88-vdW": 2.6, "spread": "0.06 eV (2%)"}, "reaction_energy_with_the_by_product_in_the_gas_eV": {"r²SCAN+rVV10": 1.66, "rev-vdW-DF2": 1.53, "optB88-vdW": 1.62, "spread": "0.13 eV (8%)"}, "desorption_barrier_of_the_by_product_eV": {"r²SCAN+rVV10": 0.65, "optB88-vdW": 0.62}, "vibrations": "calculated", "log10_prefactor_per_second_at_250_C": 10.5}, "log10_rate_of_the_fastest_reaction_per_site_per_second": {"r²SCAN+rVV10": [-27.7, -21.6, -17.6], "rev-vdW-DF2": [-27.4, -21.4, -17.4], "optB88-vdW": [-28.1, -22.0, -17.9], "spread": [0.7, 0.6, 0.5]}, "other_reactions": [{"equation": "H₂ → H* + H*", "r²SCAN+rVV10": {"top_eV": 2.7, "reaction_energy_eV": 1.2}}]}}, "co_reactant_on_what_the_precursor_leaves_at_250_C": {"oxidised TiN": {"the_fragment": "It's the product of O–H* + CoCp(CO)₂ → O–Co(CO)₂* + CpH. The fragment is taken as given. By r²SCAN+rVV10 at 250 °C and 10 Pa it forms at 10^-1.0 s⁻¹ for each site. That first reaction has doubts of its own. An atom that is called the face's may be the fragment's.", "cell": "0.93 nm², 116 atoms before the gas, 3×3 k-points and 540 eV", "doubts": ["Some of these results are doubtful; see the notes after them."], "whole_molecule": {"held_by": "no bond or hydrogen bond, going by distances", "shortest_distances_Å": {"its H to the face's Co": 1.72}, "its_most_stretched_bond": "H–H, by 9%", "bader_charge_of_the_bound_molecule_e": -0.01, "binding_energy_eV": {"r²SCAN+rVV10": -0.18, "rev-vdW-DF2": -0.24, "optB88-vdW": -0.23, "spread": "0.06 eV (33%)"}, "vibrations": "calculated", "desorption": {"log10_rate_constant_per_second": {"r²SCAN+rVV10": ["at once", "at once", "at once"], "rev-vdW-DF2": ["at once", "at once", "at once"], "optB88-vdW": ["at once", "at once", "at once"]}}}, "fastest_reaction_by_r²SCAN+rVV10_at_250_C": {"equation": "Co(CO)₂* + H₂ → Co(CO)(H₂)* + CO", "sort": "displacement of the fragment's CO", "lengths_at_its_top_Å": {"Co–C, parting": 2.77, "Co–H, forming": 1.54}, "barrier_eV": {"r²SCAN+rVV10": 1.41, "rev-vdW-DF2": 1.07, "optB88-vdW": 1.08, "spread": "0.34 eV (24%)"}, "top_eV": {"r²SCAN+rVV10": 1.23, "rev-vdW-DF2": 0.83, "optB88-vdW": 0.85, "spread": "0.40 eV (33%)"}, "vibrations": "calculated", "log10_prefactor_per_second_at_250_C": 12.7}, "other_reactions": [{"equation": "Co(CO)₂* + H₂ → CoH(CO)₂* + H*, with that H on an atom that held the fragment", "r²SCAN+rVV10": {"top_eV": 0.33, "reaction_energy_eV": 0.29}, "notes_on_the_results": {"doubts": ["At 250 °C its product mostly falls back."]}}], "notes_on_the_results": {"doubts": ["The face has rearranged under the bound molecule, in that 1 of its Co–O bonds parted. The binding includes that, and no barrier to it was searched for."]}}, "SiO₂": {"the_fragment": "It's the product of O–H* + CoCp(CO)₂ → O–Co(CO)₂* + CpH. The fragment is taken as given. That first reaction has doubts of its own. An atom that is called the face's may be the fragment's.", "cell": "1.45 nm², 105 atoms before the gas, 1×1 k-points and 540 eV", "whole_molecule": {"held_by": "no bond or hydrogen bond, going by distances", "shortest_distances_Å": {"its H to the face's O": 2.82}, "bader_charge_of_the_bound_molecule_e": 0.0, "binding_energy_eV": {"r²SCAN+rVV10": -0.04, "rev-vdW-DF2": -0.03, "optB88-vdW": -0.05, "HSE06-D3(BJ)": -0.05, "ωB97M-V": -0.04, "spread": "0.02 eV"}, "vibrations": "calculated", "desorption": {"log10_rate_constant_per_second": {"r²SCAN+rVV10": [12.4, 12.3, 12.2], "rev-vdW-DF2": [12.5, 12.4, 12.3], "optB88-vdW": [12.3, 12.2, 12.1], "HSE06-D3(BJ)": [12.3, 12.2, 12.1], "ωB97M-V": [12.4, 12.3, 12.2], "spread": [0.2, 0.2, 0.2]}}}, "fastest_reaction_by_r²SCAN+rVV10_at_250_C": {"equation": "Co(CO)₂* + H₂ → Co(CO)(H₂)* + CO", "doubts": ["Some of these results are doubtful; see the notes after them."], "sort": "displacement of the fragment's CO", "the_same_with_the_product_settled_to_a_lower_form_which_the_rates_do_not_use_eV": {"r²SCAN+rVV10": 0.97, "rev-vdW-DF2": 1.66, "optB88-vdW": 1.59, "HSE06-D3(BJ)": 0.47, "ωB97M-V": 0.23, "spread": "1.43 eV (147%)"}, "vibrations": "calculated", "notes_on_the_results": {"doubts": ["Its energy rises all the way to its products, with no transition state.", "Another proposed path, which might be lower, came to nothing in DFT."]}}, "other_reactions": [{"equation": "Co(CO)₂* + H₂ → CoH(CO)₂* + H*, with that H on an atom that held the fragment", "r²SCAN+rVV10": {"top_eV": 0.74, "reaction_energy_eV": 0.19}, "notes_on_the_results": {"doubts": ["At 250 °C its product mostly falls back.", "A path with a saddle 0.14 eV lower was passed over, for its poorer product or its other stages."]}}]}}, "comparison": {"about": "These are calculated steps on ideal slabs, and no forecast of whether or where a film grows, even where the methods agree. A rule that we built on such steps called 22 of 50 published cases of selective deposition rightly (44%), where always saying “no selectivity” gets 25. What follows comes from the same states as the rates above. The precursor's uptake is how often an empty site gains it for at least a second. Where the bound molecule stays that long, every collision is assumed to count, less any that a calculated saddle before that state turns back. Otherwise it's the collisions times the chance of its likeliest reaction that leaves its central atom there. It has a range where a product can fall back or carry that atom off, or where the whole molecule, if it ignored its neighbours, would fill most sites but leaves within a second, as the further step that uses that state up takes a second or no time. Where r²SCAN+rVV10 has a by-product leave within that second, its calculated exit is the further step, and gives no range.", "log10_of_the_precursor's_uptake_on_oxidised TiN_over_that_on_SiO₂": {"rev-vdW-DF2": [7.2, 6.9, 6.7], "optB88-vdW": [6.1, 6.1, 5.9]}, "at_250_C": "By r²SCAN+rVV10, on oxidised TiN the precursor is taken up by reacting (O–H* + CoCp(CO)₂ → O–Co(CO)₂* + CpH), at very roughly 10^-1 s⁻¹. On oxidised TiN the top is approximate, so the rate is rough. On oxidised TiN that reaction may have an easier way than the one that is given, so the rate may be too low. On SiO₂ the precursor is taken up by reacting (O–H* + CoCp(CO)₂ → O–Co(CO)₂* + CpH), at under 10^-10 s⁻¹. On SiO₂ that reaction may have an easier way than the one that is given, so the rate may be too low. Its calculated uptake is at least tenfold faster on oxidised TiN by all 3 methods. It's under 10^-4 s⁻¹ on both by rev-vdW-DF2."}, "run_times": {"about": "Measured hours of all the calculations that this pair draws on, most of which other records share. A card is a GPU.", "programs": ["dft", "dft", "PET-MAD-S 1.6.0", "dft-python", "simple-dftd3 1.7"], "r²SCAN+rVV10": {"core_hours": 2599.62}, "rev-vdW-DF2": {"core_hours": 84.7}, "optB88-vdW": {"core_hours": 125.95}, "HSE06-D3(BJ)": {"core_hours": 52.11, "card_hours": 0.04}, "ωB97M-V": {"core_hours": 272.55, "card_hours": 0.1}, "searches, and other runs": {"core_hours": 318.69, "card_hours": 0.16}}}